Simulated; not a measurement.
{"formula": "SrMg3SiN4", "space_group": "I4_1/a", "property": "relaxed structure and formation energy", "method": {"name": "r²SCAN", "program": "dft", "known_error": "On compounds other than oxides and halides in our tests, it missed measured formation enthalpies by 0.06 eV per atom and volumes by 1.6% on average. Its competing phases and elements may have used one too. Put on one zero, their energies agreed within 0.13 meV per atom in nine of ten, but about one magnetic run in fifty ended in another state."}, "notes": ["A learned potential took the relaxation's first steps, and DFT finished it. No distortion of lower symmetry was looked for, except any that an order of spins or orbitals brings, so the crystal may be unstable against one.", "The hull is built from a list of measured and predicted phases of these elements, in the same method. Most of those were relaxed by a learned potential and then loosely by DFT, which in a few left the potential's cell as it was.", "A label such as Mg1 counts that element's sites, in the structure's order.", "The formation energy is relative to fcc Sr (ferromagnetic in r²SCAN, unlike the real metal; the moments lower that metal by about 8 meV per Sr atom), hcp Mg, diamond Si and N₂ molecules.", "Our list of phases has no other structure of this formula, so none was compared.", "The gap in r²SCAN is typically 20 to 30% too narrow, by our tests."], "values": {"formation_energy_eV_per_atom": -1.182, "energy_above_hull_meV_per_atom": 0, "cohesive_energy_eV_per_atom": 4.6, "band_gap_eV": 3.16, "gap_is_direct": false, "least_direct_gap_eV": 3.49, "density_g_per_cm3": 3.62, "volume_Å3_per_atom": 12.48, "magnetic_order": "none", "dimensions_of_bonding": 3, "is_polar": false, "nearest_neighbours_Å": {"Si–N": 1.76, "Mg–N": 2.0, "Sr–N": 2.64}, "neighbours": {"Sr": "8 N (7 at 2.64 to 2.97 and 1 at 3.44 Å), 7 Mg at 3.17 to 3.38 Å, 3 Si (1 at 3.20, 1 at 3.22 and 1 at 3.26 Å) and 2 Sr at 3.40 Å [3 more N at 3.71 to 3.82 Å]", "Mg1": "5 N (4 at 2.07 to 2.25 and 1 at 2.79 Å) and 1 Si at 2.76 Å", "Mg2": "4 N at 2.00 to 2.18 Å [MgN₄, with angles of 83 to 124°]", "Mg3": "4 N at 2.06 to 2.23 Å [MgN₄, with angles of 96 to 121°]", "Si": "4 N (1 at 1.76, 1 at 1.77 and 2 at 1.78 Å) [SiN₄ tetrahedron, angles 104 to 116°]", "N1": "1 Si at 1.78 Å, 4 Mg (3 at 2.07 to 2.18 and 1 at 2.79 Å) and 2 Sr at 2.76 and 3.44 Å", "N2, N3 and N4": "1 Si at 1.76 to 1.78 Å, 3 Mg at 2.00 to 2.25 Å and 2 Sr at 2.64 to 2.97 Å"}, "shortest_distances_of_other_pairs_Å": {"Mg–Mg": 2.68, "Mg–Si": 2.68}, "lowest_mixture_of_other_formulas": [{"formula": "Mg3N2", "space_group": "Ia-3", "share_of_atoms": 0.417, "formation_energy_eV_per_atom": -0.922, "structure_is_from": "the Materials Project"}, {"formula": "Sr4MgSi2N6", "space_group": "Fddd", "share_of_atoms": 0.361, "formation_energy_eV_per_atom": -1.235, "structure_is_by_analogy": true}, {"formula": "MgSiN2", "space_group": "Pna2_1", "share_of_atoms": 0.222, "formation_energy_eV_per_atom": -1.369, "structure_is_from": "the Materials Project"}], "energy_above_that_mixture_meV_per_atom": -48}, "measured": ["Measured at an unlisted temperature: a = 11.495 Å and c = 13.512 Å (Schmiechen et al., Chemistry of Materials, 2014; COD 4001936). The relaxed volume is 0.7% larger. In the measured cell, the relaxed fractional coordinates put every atom within 0.09 Å of its measured place.", "Measured: band gap 3.9 eV.", "Measured: band gap 3.9 eV (approximate).", "Measured: optical gap 3.9 eV (tetragonal, UCr4C4-type).", "Measured: volume 12.40 Å³/atom (293 K, diffraction)."], "structure": {"origin_choice": 2, "cell": {"a": 11.519, "c": 13.543}, "sites": [["Sr", "16f", 0.2393, 0.0113, 0.3248], ["Mg", "16f", 0.0032, 0.3898, 0.8204], ["Mg", "16f", 0.0213, 0.4104, 0.5604], ["Mg", "16f", 0.0264, 0.4044, 0.0621], ["Si", "16f", 0.0358, 0.427, 0.3064], ["N", "16f", 0.0436, 0.096, 0.4171], ["N", "16f", 0.0531, 0.0767, 0.2001], ["N", "16f", 0.0804, 0.0749, 0.6856], ["N", "16f", 0.0934, 0.086, 0.9485]], "relaxed_in": "r²SCAN", "before_relaxation": {"source": "a measured one from the Crystallography Open Database", "space_group": "I4_1/a", "origin_choice": 2, "cell": {"a": 11.495, "c": 13.512}, "sites": [["Sr", "16f", 0.2409, 0.0068, 0.3196], ["Mg", "16f", 0.0063, 0.3931, 0.8193], ["Mg", "16f", 0.0213, 0.4104, 0.5607], ["Mg", "16f", 0.0249, 0.4056, 0.0623], ["Si", "16f", 0.0331, 0.4247, 0.3075], ["N", "16f", 0.0473, 0.0947, 0.4196], ["N", "16f", 0.0554, 0.0783, 0.1985], ["N", "16f", 0.0786, 0.0765, 0.6862], ["N", "16f", 0.0904, 0.0852, 0.9469]]}}, "notes_on_the_results": {"notes": ["Through its 8 N, Sr shares faces with 2 Sr, edges with 9 Mg and 3 Si, and corners with 8 Mg and 2 Si. Through its 5 N, Mg1 shares edges with 3 Sr, 3 Mg and 2 Si, and corners with 4 Sr, 6 Mg (Mg–N–Mg 98 to 157°) and 1 Si. Through its 4 N, Mg2 shares edges with 3 Sr, 2 Mg and 1 Si, and corners with 2 Sr, 6 Mg (Mg–N–Mg 98 to 151°) and 2 Si. Through its 4 N, Mg3 shares edges with 3 Sr and 2 Mg, and corners with 2 Sr, 4 Mg (Mg–N–Mg 95 to 157°) and 4 Si. Through its 4 N, Si shares edges with 3 Sr and 3 Mg, and corners with 2 Sr and 7 Mg.", "The relaxed crystal is itself among the listed phases, one from the Materials Project, and the Materials Project or the COD lists a sample in its space group.", "No moments survive from a start with parallel spins.", "The band gap is indirect, from a point near k = (0, 0, 0.83) to Γ. The least direct gap lies at a point near k = (0, 0, 0.17). Here k is in the reciprocal axes of the conventional cell."]}, "run_times": {"relaxation_and_ground_state": ["The learned potential PET-MAD, first guess at the structure, which DFT may not use (72 atoms): 14 s on 4 vCPUs (AMD EPYC).", "r²SCAN single point (72 atoms, 16 k-points, spin-polarised): 64 s on 4 vCPUs (Intel Xeon 6975P-C).", "r²SCAN single point (72 atoms, 4×4×4 k-mesh): 27 s on 16 vCPUs (AMD EPYC).", "r²SCAN relaxation (72 atoms, 16 k-points, 5 steps): 4 s on one H100 GPU.", "r²SCAN single point with band energies, 3 runs (72 atoms, 16 k-points): from 19 s (bands at 6 k-points) to 27 s (bands at 15 k-points) on 16 vCPUs (AMD EPYC), summing to 72 s.", "Together these used 32 vCPU-minutes and 4 s of an H100."]}}